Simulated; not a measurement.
{"formula": "Sr3Ag2Sc2O5S2", "space_group": "I4/mmm", "property": "spin–orbit splittings at the band edges", "method": {"name": "r²SCAN with spin–orbit coupling", "program": "dft", "known_error": "In our tests on 11 semiconductors with no atom heavier than tellurium, r²SCAN's split-off energies were typically 5% under the measured ones (in Carrier and Wei, arXiv:cond-mat/0403409), while its gaps are usually too narrow, and its spin splittings have had only one test against measurement (Sakano et al., arXiv:1205.3005)."}, "notes": ["The bands, and so the gap, were made self-consistent with spin–orbit coupling, with no atom moved.", "The crystal has an inversion, which with time reversal keeps every level twofold, so no band's spins are split.", "The remaining notes are on the crystal's structure and ground state.", "r²SCAN puts Cu's and Ag's filled d levels too high, so such a compound's gap is typically 0.8 to 1.5 eV too narrow, and can close."], "structure": {"cell": {"a": 4.109, "c": 27.168}, "sites": [["Ag", "4d", 0, 0.5, 0.25], ["Sr", "2a", 0, 0, 0], ["Sr", "4e", 0, 0, 0.1368], ["Sc", "4e", 0, 0, 0.4275], ["O", "2b", 0, 0, 0.5], ["O", "8g", 0, 0.5, 0.0816], ["S", "4e", 0, 0, 0.3136]], "relaxed_in": "r²SCAN", "starting_structure": "a calculated one from the Open Quantum Materials Database"}, "values": {"r²SCAN_gap_without_the_coupling_eV": 1.88, "r²SCAN_gap_with_the_coupling_eV": 1.87, "valence_top_at": "Γ", "conduction_bottom_at": "Γ", "valence_spin_splitting_meV": 0, "valence_spin_splitting_coefficient_α_eV_Å": 0, "conduction_spin_splitting_meV": 0, "conduction_spin_splitting_coefficient_α_eV_Å": 0}, "ground_state": {"method": "r²SCAN", "program": "dft", "energy_above_hull_meV_per_atom": 60, "magnetic_order": "none"}, "notes_on_the_results": {"notes": ["Without the coupling, neither edge is a threefold level that lies clear of the other bands, so no split-off energy is given."]}, "run_times": {"this_property": ["r²SCAN+SOC single point with band energies (14 atoms, 49 k-points, with a search for the band edges over many further k-points): 19 s on 16 vCPUs (AMD EPYC)."]}}